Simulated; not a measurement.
{"formula": "MnRhIrO6", "space_group": "P-31c", "property": "Mössbauer parameters", "of": {"nucleus": "193Ir"}, "method": {"name": "r²SCAN", "program": "our DFT code", "known_error": "In our tests its isomer shifts missed 7 measured ones by 0.12 mm/s on average, of a range of 2.5, but none was in an alloy."}, "notes": ["The parameters are for atoms at rest. They are calculated with harder PAW data than usual. Velocities are for the γ ray of 73 keV. They are calculated without the U, on the structure and in the magnetic order that r²SCAN+U gave. The splitting has the sign of eQVzz, for the ground level's tabulated quadrupole moment Q of +751 mb (Stone, IAEA, INDC(NDS)-0833, 2021).", "The hyperfine field rests on the calculated magnetic order, leaves out its orbital and dipolar parts, which can be as large, and isn't given as a value. It has hardly been tested at this nucleus, and may be several times off.", "The isomer shift is against Ir metal, from the density at the nucleus by a straight line that is fitted to the measured shifts of 7 sites. So few sites make the known error itself unsure, and five of them are complex ions, which we calculated in salts of our own choice. We have compared this nucleus's splitting with measurement in only one oxide, where they agreed.", "Spin–orbit coupling is left out, which can move the gradients at and beside Ir. In our tests it moved some heavy elements' by next to nothing, and Bi's in Bi₂Se₃ by over half.", "The gradients are those of the magnetic state, whose order, uneven filling of the orbitals or slight distortion can give a site a gradient or an asymmetry that the structure's symmetry forbids.", "In our repeats, our DFT code's and VASP's largest splittings of this nucleus differed by over a quarter in 8 of 34 crystals.", "The gradient at Ir depends on how its open d shell is filled, which spin–orbit coupling, left out here, can change. In our tests on four salts of Fe with nearly degenerate d orbitals, the splittings were mostly 1.6 to 3 times too large.", "The remaining notes are on the crystal's structure and ground state.", "The magnetic orders were compared without spin–orbit coupling, which is strong on Rh and Ir, and can change which is lowest.", "r²SCAN+U can choose the wrong magnetic order, or give one to a crystal that really has none."], "caution": "The crystal's structure or ground state is in some doubt; see the notes after the results.", "values": {"sites": {"Ir": {"isomer_shift_mm_per_s": -0.03, "contact_hyperfine_field_T": null}}}, "structure": {"cell": {"a": 5.034, "c": 8.692}, "sites": [["Mn", "2b", 0, 0, 0], ["Rh", "2c", "1/3", "2/3", 0.25], ["Ir", "2d", "2/3", "1/3", 0.25], ["O", "12i", 0.0043, 0.3487, 0.6265]], "relaxed_in": "r²SCAN+U (U = 1.7 eV on Mn)", "starting_structure": "a calculated one from the Alexandria database"}, "ground_state": {"method": "r²SCAN+U", "program": "our DFT code", "energy_above_hull_meV_per_atom": 153, "magnetic_order": "ferrimagnetic", "kind_of_order_is_decided_in_this_method": false}, "notes_on_the_results": {"notes": ["At Ir the calculation gives a contact hyperfine field of +68.7 T, counted as positive along the crystal's net spin moment.", "By Löwdin's projections, Ir's d orbitals hold 6.78 electrons, and dxy + dx²−y² − (dxz + dyz)/2 − dz² is +0.07, with z along the axis of Vzz. These counts move charge from anions to cations, so they compare only between sites with like neighbours, and to about 0.03 electron. A positive imbalance makes Vzz more positive, but uneven p orbitals, which aren't counted, often outweigh it.", "The remaining notes are on the crystal's structure and ground state.", "The electrons with a U may settle in several states, and this is the lowest that a search found in this cell.", "The crystal comes out as a metal with its U, which suits insulators: a U favours moments, and an order of charges or orbitals that would open a gap can be missed."]}, "run_times": {"this_property": ["Our DFT code, r²SCAN single point (18 atoms, 75 k-points, spin-polarised): 24 s on 4 vCPUs (AMD EPYC).", "Our DFT code, r²SCAN single point, 2 runs (18 atoms, 600 k-points, spin-polarised): 36 to 42 s each on 16 vCPUs (AMD EPYC).", "Our DFT code, r²SCAN single point with electric field gradients, 2 runs (18 atoms, spin-polarised, 800 eV cutoff): 84 s (600 k-points) and 3.0 min (1,296 k-points) on 16 vCPUs (AMD EPYC).", "Together these used 93 vCPU-minutes."]}}